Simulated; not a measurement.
{"formula": "LaPdCuSi2", "space_group": "I-4m2", "property": "orbital make-up of the electronic states", "method": {"name": "r²SCAN, with Löwdin's projections of the states", "program": "our DFT code", "known_error": "In our tests on 61 crystals, our DFT code and VASP agreed within 0.05 eV on a centre and 1 point on a share nine times in ten, but another choice of orbitals often changes a share by 10 to 60% of itself, and typically moves a centre by 0.1 eV, or by 0.3 for an early metal's d and 0.7 for a metal's p."}, "notes": ["Our DFT code projects the states on free atoms' orbitals, made orthogonal by Löwdin's method, and our own script averages over energy, so counts and shares are approximate.", "A shell's centre is the mean energy of the middle 80% of its filled states, over all its element's atoms, and its marks are the means around their 10% and 90% points. Its count includes its share of the bonds, so a formally empty shell has one too.", "Energies are from the Fermi level, and states are counted down to −12 eV, or −17 for La 5d and Si 3p. A shell may have gaps between its marks, so its centre is a mean and needn't be a level. Weight in a distant band can pull a mark far out, and the centre too.", "Densities of states are of both spins, and are converged to about 5%, except beside narrow peaks and in dips. Those at the Fermi level are averaged over about 0.1 eV, so beside a steep edge they take in its tail.", "The rest of the states lies in shells that aren't named, such as most elements' outer s, or in no orbital, as between the atoms. Most metals' empty p shells aren't projected on, so their neighbours' counts and shares take in part of that weight.", "The d shell of La is wide enough to take in part of the neighbours' states, so its weight in the filled states and at the Fermi level can be too high.", "The f shell of La is empty in the free atom, so its count is mixed in from other states, and its weight in the filled states and at the Fermi level depends much on the projection."], "structure": {"cell": {"a": 4.225, "c": 9.932}, "sites": [["La", "2a", 0, 0, 0], ["Pd", "2c", 0, 0.5, 0.25], ["Cu", "2d", 0, 0.5, 0.75], ["Si", "4e", 0, 0, 0.3777]], "relaxed_in": "r²SCAN", "starting_structure": "a calculated one, made by putting other elements into a structure from the Materials Project or the Crystallography Open Database and relaxing it with the learned potential PET-OMat"}, "values": {"filled_shells": {"La 5d": {"electrons_per_atom": 2.3, "centre_eV": -2.65, "lower_mark_eV": -7.9, "upper_mark_eV": -0.4}, "La 4f": {"electrons_per_atom": 0.2, "centre_eV": -2.15, "lower_mark_eV": -5.6, "upper_mark_eV": -0.2}, "Pd 4d": {"electrons_per_atom": 9.2, "centre_eV": -3.75, "lower_mark_eV": -5.3, "upper_mark_eV": -1.7}, "Cu 3d": {"electrons_per_atom": 9.7, "centre_eV": -3.35, "lower_mark_eV": -4.3, "upper_mark_eV": -2.3}, "Si 3p": {"electrons_per_atom": 3.0, "centre_eV": -3.2, "lower_mark_eV": -6.7, "upper_mark_eV": -0.7}}, "states_at_the_fermi_level_per_eV_per_atom": 0.36, "mean_states_per_eV_per_atom_in_ranges_from_the_fermi_level": {"−1.5 to 0 eV": 0.61, "−0.3 to 0 eV": 0.37, "0 to 0.3 eV": 0.36, "0 to 1.5 eV": 0.28}, "shares_at_the_fermi_level_percent": {"Si 3p": 35, "La 5d": 29, "Pd 4d": 12, "Cu 3d": 7, "La 4f": 4, "the rest": 13}, "states_at_the_fermi_level_per_eV_per_atom_of_its_element": {"La 5d": 0.51, "La 4f": 0.077, "Pd 4d": 0.22, "Cu 3d": 0.12, "Si 3p": 0.31}}, "ground_state": {"method": "r²SCAN", "program": "our DFT code", "energy_above_hull_meV_per_atom": 0, "magnetic_order": "none"}, "notes_on_the_results": {"notes": ["Within 1.5 eV of the Fermi level the density of states, per eV and atom and averaged over about 0.1 eV, is highest (0.93) at −0.85 eV. It stays above half of that from −1.88 to −0.43 eV, which reaches beyond those 1.5 eV. Within 1.5 eV of the Fermi level it is lowest (0.17) at +1.05 eV."]}, "run_times": {"this_property": ["Our DFT code, r²SCAN single point with density of states (5 atoms, 9×9×9 k-mesh, 17×17×17 k-mesh for the density of states): 48 s on 4 vCPUs (AMD EPYC)."]}}